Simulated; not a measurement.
{"formula": "TlTiO(PO4)", "space_group": "Pna2_1", "property": "relaxed structure and ground state", "method": {"name": "LDA", "program": "dft", "in_general": "The crystal is relaxed with density functional theory in a plane-wave PAW code, using LDA, the local density approximation, with spin. DFT starts from a learned potential's guess (PET-MAD or PET-OMat) where that lies near the starting structure, and from the starting structure too where the guess goes far. A few collinear magnetic orders are tried wherever a moment survives, and the relaxation keeps the starting symmetry unless such an order lowers it. All this is at 0 K, for perfectly ordered crystals, without zero-point energy, spin–orbit coupling, a Hubbard U or long-range dispersion forces.", "caveats": ["Spin–orbit coupling, which is left out, may narrow this gap. In our tests on 202 insulators with thallium, pooled over methods from PBE and r²SCAN to hybrids and G₀W₀, it took 0.15 eV off the gap in the median, and up to 1.0.", "Its PAW files were made for PBE, and in tests two programs' LDA formation energies typically differed by 0.01 eV per atom, and by 0.02 in oxides."]}, "structure": {"cell": {"a": 12.765, "b": 6.394, "c": 10.476}, "sites": [["Tl", "4a", 0.1039, 0.1879, 0], ["Tl", "4a", 0.1209, 0.786, 0.2451], ["Ti", "4a", 0.1286, 0.5018, 0.5604], ["Ti", "4a", 0.2442, 0.7649, 0.8122], ["P", "4a", 0.002, 0.3375, 0.3066], ["P", "4a", 0.1818, 0.0064, 0.554], ["O", "4a", 0.0107, 0.54, 0.6806], ["O", "4a", 0.0131, 0.4901, 0.4182], ["O", "4a", 0.0937, 0.8056, 0.8275], ["O", "4a", 0.1015, 0.2039, 0.2915], ["O", "4a", 0.1136, 0.1987, 0.5794], ["O", "4a", 0.114, 0.8145, 0.5244], ["O", "4a", 0.2225, 0.469, 0.425], ["O", "4a", 0.2224, 0.5534, 0.6802], ["O", "4a", 0.2479, 0.4651, 0.1707], ["O", "4a", 0.244, 0.5443, 0.9398]], "relaxed_in": "LDA", "starting_structure": "a measured one from the Crystallography Open Database", "before_relaxation": {"space_group": "Pna2_1", "cell": {"a": 12.906, "b": 6.468, "c": 10.519}, "sites": [["Tl", "4a", 0.1027, 0.1958, 0], ["Tl", "4a", 0.1139, 0.79, 0.2428], ["Ti", "4a", 0.1283, 0.5003, 0.576], ["Ti", "4a", 0.2471, 0.7686, 0.825], ["P", "4a", 0.0012, 0.3343, 0.317], ["P", "4a", 0.1815, 0.0026, 0.5642], ["O", "4a", 0.0116, 0.539, 0.693], ["O", "4a", 0.0145, 0.482, 0.427], ["O", "4a", 0.0941, 0.805, 0.833], ["O", "4a", 0.0999, 0.204, 0.3], ["O", "4a", 0.1143, 0.19, 0.594], ["O", "4a", 0.115, 0.813, 0.534], ["O", "4a", 0.223, 0.465, 0.435], ["O", "4a", 0.2234, 0.545, 0.689], ["O", "4a", 0.2463, 0.459, 0.178], ["O", "4a", 0.2458, 0.545, 0.949]]}}, "values": {"volume_Å3_per_atom": 13.36, "density_g_per_cm3": 5.64, "formation_energy_eV_per_atom": -2.642, "band_gap_eV": 2.71, "least_direct_gap_eV": 2.75, "magnetic_order": "none"}, "measured": ["Measured at 293 K: a = 12.906 Å, b = 6.468 Å and c = 10.519 Å (European Journal of Solid State and Inorganic Chemistry 33, 607, 1996; COD 4030820). The relaxed volume is 2.6% smaller. In the measured cell, the relaxed fractional coordinates put every atom within 0.15 Å of its measured place."], "notes_on_the_results": {"notes": ["Relaxed TlTiO(PO₄): space group Pna2_1, 64 atoms in the primitive cell, 13.36 Å³ per atom, 5.64 g/cm³", "Neighbours: Tl1 has 9 O at 2.68 to 3.12 Å [2 more O at 3.70 to 3.81 Å]. Tl2 has 8 O at 2.72 to 3.14 Å [1 more O at 3.46 Å]. Ti1 and Ti2 have 6 O at 1.77 to 2.10 Å [TiO₆ octahedron, uneven bonds, angles 81 to 100°]. P1 and P2 have 4 O at 1.53 to 1.54 Å. O1, O2, O6 and O10 have 1 P at 1.53 to 1.54 Å, 1 Ti at 1.94 to 2.10 Å (P–O–Ti 129 to 134°) and 2 Tl at 2.68 to 3.14 Å. O3 has 1 P at 1.54 Å, 1 Ti at 1.94 Å (P–O–Ti 134°) and 1 Tl at 3.04 Å. O4 and O9 have 1 P at 1.54 Å, 1 Ti at 1.96 to 2.02 Å (P–O–Ti 133°) and 2 Tl (1 at 2.73 and 1 at 3.06 to 3.12 Å). O5 has 1 P at 1.53 Å and 1 Ti at 1.96 Å (P–O–Ti 136°). O7 and O8 have 2 Ti at 1.77 to 1.95 Å (137° apart) and 2 Tl at 2.72 to 3.06 Å. The shortest Tl–P distance is 3.31 Å, Ti–Ti 3.42 Å, Tl–Ti 3.58 Å and Tl–Tl 3.64 Å.", "Formation energy: −2.642 eV per atom, from hcp Tl (space group P6_3/mmc), ω-Ti (space group P6/mmm; LDA puts this form 24 meV per atom lower than hcp Ti), black P (space group Cmce; measured enthalpies usually start from red P or else from white P, which lies higher) and O₂ molecules.", "Magnetism: no moments survive from a start with parallel spins.", "Band gap (LDA): 2.71 eV, indirect, from the zone-boundary point k = (0, 0, 0.5) to Γ. At their nearest, the two edges' k-points lie 0.30 Å⁻¹ apart. The least direct gap is 2.75 eV, at Γ. Spin–orbit coupling, which is left out, may narrow this gap. In our tests on 202 insulators with thallium, pooled over methods from PBE and r²SCAN to hybrids and G₀W₀, it took 0.15 eV off the gap in the median, and up to 1.0. Here k is in the reciprocal axes of the conventional cell."]}, "run_times": {"this_calculation": ["The learned potential PET-MAD, first guess at the structure, which DFT may not use (64 atoms): 16 s on 4 vCPUs (AMD EPYC).", "LDA single point (64 atoms, 12 k-points, spin-polarised): 17 s on 16 vCPUs (AMD EPYC).", "LDA relaxation, 2 runs (64 atoms): 33 s (12 k-points, 8 steps) and 47 s (54 k-points, 2 steps) on 16 vCPUs (Intel Xeon).", "LDA single point with band energies, 3 runs (64 atoms, 12 k-points): from 19 s (bands at 7 k-points) to 45 s (bands at 40 k-points) on 16 vCPUs (Intel Xeon), summing to 1.7 min.", "Together these used 54 vCPU-minutes."]}}